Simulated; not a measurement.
{"formula": "Cu3POSe3", "space_group": "Cm", "property": "point defect", "of": {"defect": "F on Se's site", "site": ["Se", "2a", 0.9981, 0, 0.364]}, "method": {"name": "HSE06 supercell at one k-point, with the atoms held where r²SCAN left them after a search in PBEsol, and corrected for its size", "program": "VASP 6.6.1, with our DFT code for the band gap and the permittivities, our DFT code for the step to the valence-band top, and pydefect 0.10.1 for the correction", "known_error": "Twenty donors' levels were 0.13 eV from measured ones on average, but the eight deeper than 0.1 eV were 0.3 off and the worst 1.2. Any check of this hybrid's levels against measurement, here or in the notes, used r²SCAN's step from the supercell's highest filled level to the valence-band top. None was repeated with the hybrid's own step, which is used here. That step is calculated in our DFT code, and is taken to be the same in VASP."}, "notes": ["Only the nearest neighbours are listed, so longer bonds may be left out.", "The remaining notes are on the crystal's structure and ground state.", "r²SCAN binds monovalent Cu in oxides too weakly against divalent Cu and the metal, by about 0.1 eV for each Cu atom in our test against measurement. So it makes Cu₂O unstable against CuO and Cu, though the real one is stable.", "r²SCAN puts Cu's and Ag's filled d levels too high, so such a compound's gap is typically 0.6 to 1.1 eV too narrow, and can close."], "values": {"host_band_gap_eV": 1.27, "stable_charges": [1, -1], "transition_levels": [{"charges": "+1/-1", "above_valence_band_eV": 0.52, "below_conduction_band_eV": 0.75}]}, "structure": {"cell": {"a": 8.215, "b": 7.454, "c": 6.353, "beta": 129.07}, "sites": [["Cu", "2a", 0, 0, 0], ["Cu", "4b", 0.1694, 0.282, 0.5932], ["P", "2a", 0.6441, 0, 0.1264], ["O", "2a", 0.5835, 0, 0.31], ["Se", "2a", 0.9981, 0, 0.364], ["Se", "4b", 0.0346, 0.264, 0.8372]], "relaxed_in": "r²SCAN", "starting_structure": "a calculated one from the Open Quantum Materials Database"}, "ground_state": {"method": "r²SCAN", "program": "our DFT code", "energy_above_hull_meV_per_atom": 122, "magnetic_order": "none"}, "notes_on_the_results": {"notes": ["Charges from +1 to −1 were calculated, in a supercell of 48 atoms whose images lie 9.9 Å apart. There, at one mean-value k-point, away from Γ, VASP relaxed 13 defect structures with PBEsol, and then, with r²SCAN, the best at each charge that the defect held. A relaxation stops, often at its first step in the second functional, once it is predicted to gain under 4 meV more in the first or 8 meV in the second, and that gain is counted. One that runs out of steps may have up to 50 meV left. The size correction (after Kumagai and Oba) uses a static permittivity of 9.6 to 15.2 by axis. Of two sites it is on the one that is lowest at a charge of +1, by 0.24 eV in PBEsol. Its other charges were started only there, and on another site its levels may differ.", "VASP then ran HSE06 on two of the defect's structures and on the perfect cell, with the atoms held. Those are the states that were stable in r²SCAN or might become so, and the hybrid hasn't tested any other charge. The valence-band top is the perfect cell's highest level, moved by HSE06's own step from its k-point to the true top, and the gap of 1.3 eV is HSE06's by our DFT code. The step from the perfect cell's highest filled level to the valence-band top is 0.46 eV, by two HSE06 runs in our DFT code on r²SCAN's structures: the perfect supercell at its one k-point, and the crystal's own cell on a k-mesh. Having only one k-point shifts that level, usually downwards through the exact exchange, and counting the step from it cancels that error.", "As the Fermi level rises through the gap, the defect's charge goes from +1 to −1. (+1/−1) lies 0.52 eV above the valence-band top and 0.75 eV below the conduction-band bottom. It takes more than one electron at once (negative U), and there the charge 0 lies 0.46 eV higher by a hydrogen-like estimate.", "Counting from the valence-band top, the study from r²SCAN's energies, in the same gap, has (+1/−1) at 0.40 eV. That study's figures are by VASP.", "At a charge of +1, it has 1 P at 1.59 Å, where Se had 1 P at 2.28 Å and 3 Cu at 2.32 to 2.44 Å (of which 3 Cu are now 3.24 to 3.39 Å away), and lies 0.8 Å off the site. At a charge of −1, it has 3 Cu at 1.98 to 2.20 Å, where Se had 1 P at 2.28 Å and 3 Cu at 2.32 to 2.44 Å (of which 1 P is now 3.83 Å away), and lies 0.4 Å off the site, and one P atom has moved 1.3 Å away from the defect's site."]}, "run_times": {"this_property": ["Our DFT code, r²SCAN single point (8 atoms, 60 k-points): 7 s on 4 vCPUs (Intel Xeon 6975P-C).", "Our DFT code, HSE06 single point with band energies (8 atoms, 5×5×5 k-mesh, bands at 2 k-points): 2.2 min on 16 vCPUs (AMD EPYC).", "Our DFT code, r²SCAN single point with band energies (8 atoms, 128 k-points, bands at 4 k-points): 18 s on 4 vCPUs (Intel Xeon 6975P-C).", "Our DFT code, r²SCAN DFPT Γ-point phonons, permittivity and Born charges with their ground state (8 atoms, 252 k-points, further k-points of its own for the field's response): 2.5 min on 16 vCPUs (AMD EPYC).", "pydefect, finite-size charge corrections, 14 runs: 2 to 3 s each on 4 vCPUs (AMD EPYC), summing to 39 s.", "Our DFT code, HSE06 single point of the perfect supercell for the step to the valence-band top (48 atoms, 1 k-point): 44 s on 16 vCPUs (Intel Xeon).", "Our DFT code, HSE06 single point with band edges for the step to the valence-band top (8 atoms, 150 k-points): 79 s on 16 vCPUs (Intel Xeon).", "Its runs, timed or not, include those on the perfect crystal, and the semilocal search for the defect's structures."]}}